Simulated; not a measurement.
{"formula": "Zr6Co2Ru", "space_group": "Immm", "property": "optical response and colour of a metal", "method": {"name": "r²SCAN", "program": "dft", "known_error": "In our tests on 21 metals, its reflectance near 633 nm missed the measured one by 4 percentage points in the median, but by 19 to 28 in copper, TiN and AuAl₂, and in an earlier test by 38 in VN."}, "notes": ["The spectrum is that of independent particles, without local fields or spin–orbit coupling. The free electrons' damping isn't calculated, but taken as 0.1 eV. The transitions between bands are smeared by 0.1 eV, and their lifetimes, which would smooth peaks and dips, are left out.", "A reflectance is a flat surface's at normal incidence, and the colour is that of its mirror reflection in daylight. They and ε are means over polarisations. The film is free-standing and has that mean ε, and the sunlight is AM1.5G. The sphere is far smaller than the wavelength, and a value for a range is a mean over photon energy.", "The lowest plasmon is taken as the first energy at which ε₁ rises through zero with an ε₂ under 2, or under 5 if that zero is sharp. The strongest peak of energy loss can lie far higher. Over 8 eV ε₁ often grazes zero, so the plasmon can be many eV wide, and another zero could have counted. Its energy hasn't been tested against measurement.", "The remaining notes are on the crystal's structure and ground state.", "r²SCAN puts the magnetic metals Cr, Fe and Co too low in energy beside many of their compounds, so one that has been made can seem unstable, most of all where that element is among its competing phases."], "structure": {"cell": {"a": 8.729, "b": 8.75, "c": 8.915}, "sites": [["Zr", "8l", 0, 0.1995, 0.1718], ["Zr", "8m", 0.3102, 0, 0.2394], ["Zr", "8n", 0.3207, 0.2872, 0], ["Co", "4e", 0.1532, 0, 0], ["Co", "4i", 0, 0, 0.3646], ["Ru", "2b", 0, 0.5, 0.5], ["Ru", "2d", 0.5, 0, 0.5]], "relaxed_in": "r²SCAN", "starting_structure": "a calculated one from the Alexandria database"}, "values": {"unscreened_plasma_energy_of_free_electrons_eV": 2.22, "least_unscreened_plasma_energy_over_polarisations_eV": 2.16, "polarisation_of_plasmon_and_onset": "none, as they are those of the mean ε", "lowest_plasmon_eV": 17.1, "interband_onset_eV": null, "reflectance_percent": {"450 nm": 58, "550 nm": 59, "633 nm": 59, "650 nm": 59}, "permittivity_at_633_nm": {"ε1": 3.0, "ε2": 30}, "interband_ε2": {"0.5 eV": 65, "0.75 eV": 48, "1 eV": 40, "1.25 eV": 38, "1.5 eV": 34, "2 eV": 30, "3 eV": 18, "5 eV": 9.7}, "colour_CIELAB": {"L*": 81, "a*": -1, "b*": 1, "C*": 1}, "sunlight_absorbed_by_an_opaque_piece_percent": 40, "daylight_through_a_10_nm_film_percent": 15, "width_of_hyperbolic_range_eV": 0.0, "absorption_of_a_small_sphere_in_water_um2_per_um3": {"400 to 700 nm": 11, "700 to 1350 nm": 3.6}, "mean_interband_ε2_from_800_to_2500_nm": 43}, "ground_state": {"method": "r²SCAN", "program": "dft", "energy_above_hull_meV_per_atom": 60, "magnetic_order": "none"}, "notes_on_the_results": {"notes": ["The free electrons' plasma energy is 2.22 eV (2.2 along a, 2.2 along b and 2.3 along c). The mean ε₁ first rises through zero at 0.58 eV, but with an ε₂ of 59 that is too damped to count as a plasmon. The lowest zero that is sharp, or has little loss, is the plasmon at 17.10 eV.", "The mean ε₂ of the transitions between bands is already over 1 at 0.3 eV, the lowest energy that is looked at, so no onset is given. A clear window, in which it stays under 1 just above the plasmon, is looked for only where the plasmon lies under 5 eV.", "The absorption of a small sphere of it in water has no strong, clear peak between 0.5 and 5 eV, but rises to 54 μm² per μm³ by 5 eV. The sphere's plasmon needs ε₁ near −3.5 and a small ε₂.", "From 0.56 eV to 0.80 eV, ε₁ is negative for one polarisation and positive for another. But to count as hyperbolic it has to be larger in size than ε₂ in both, and no such range is 0.05 eV wide. Within that stretch it comes nearest at 0.58 eV, where ε is −0.33 + 53i along a, 3.0 + 47i along b and −2.6 + 78i along c."]}, "run_times": {"this_property": ["r²SCAN single point with independent-particle optics (18 atoms, 192 k-points, 48-point k-mesh for the optics, 312 bands, k·p interpolation between the k-points): 68 s on 16 vCPUs (AMD EPYC)."]}}